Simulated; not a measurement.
{"formula": "Sc4As3Te", "space_group": "Cmmm", "property": "phonon spectrum", "method": {"name": "harmonic phonons by finite displacements in r²SCAN", "program": "The DFT code for the forces and phonopy 4.13 for the interpolation, with our own scripts for the force constants and sums", "known_error": "In our tests on crystals that r²SCAN makes metals without moments, the entropy at 298 K was typically 2% from the measured one and at worst 13% too low (13 crystals), the highest optical frequency at Γ, without any longitudinal shift, typically 4% and at worst 14% (14), and the zone's boundary wasn't tested."}, "notes": ["The force constants are from frozen waves at 8 distinct wavevectors, on a superlattice that is at least 15 Å across.", "The electrons are smeared by 0.15 eV, which weakens any anomaly that comes from the Fermi surface.", "The sums over the modes are given whether or not the crystal survives to each temperature, and leave out anharmonicity, thermal expansion and the electrons' part.", "The k-points can move a metal's low modes far: in our tests a denser mesh raised one by half in one metal, and made a large imaginary one real in another.", "An instability that the Fermi surface causes between the calculated wavevectors could be missed, as could a weak one to a uniform strain.", "The Debye temperature is that of a Debye spectrum with the same mean frequency, and can lie far from the usual one, which rests on the sound waves.", "The dispersion's lines are in the reciprocal axes of the conventional cell, and run from Γ up to the wave that doubles the primitive cell. A point with * is interpolated, which is least sure for the lowest branches, and can make a real mode imaginary.", "Wavevectors q are in the reciprocal axes of the conventional cell. After ≡ comes the shortest equivalent one.", "The values leave out spin–orbit coupling."], "caution": "The crystal's structure or ground state is in some doubt; see the notes after the results.", "structure": {"cell": {"a": 7.914, "b": 11.142, "c": 3.931}, "sites": [["Sc", "4g", 0.2698, 0, 0], ["Sc", "4j", 0, 0.2591, 0.5], ["As", "2c", 0.5, 0, 0.5], ["As", "4e", 0.25, 0.25, 0], ["Te", "2d", 0, 0, 0.5]], "relaxed_in": "r²SCAN", "starting_structure": "a calculated one from the Alexandria database"}, "values": {"has_imaginary_modes": false, "highest_frequency_cm-1": 280, "optical_frequencies_at_gamma_cm-1": [96, 96, 111, 146, 151, 152, 152, 154, 157, 187, 191, 203, 207, 208, 209, 209, 249, 258, 262, 263, 280], "frequencies_at_zone_boundary_cm-1": {"q = (1, 0, 0) ≡ (0, 1, 0)": [66, 67, 74, 77, 86, 104, 137, 150, 151, 161, 164, 172, 181, 183, 202, 202, 206, 208, 217, 224, 246, 257, 261, 262], "q = (1/2, 1/2, 0)": [88, 88, 89, 90, 111, 116, 119, 127, 130, 141, 143, 156, 188, 189, 191, 195, 219, 220, 226, 229, 248, 253, 254, 261], "q = (0, 0, 1/2)": [89, 95, 98, 99, 121, 124, 138, 152, 164, 170, 172, 179, 181, 183, 199, 203, 204, 208, 217, 228, 250, 251, 259, 261], "q = (1, 0, 1/2)": [90, 91, 92, 102, 119, 121, 148, 152, 154, 155, 157, 157, 189, 192, 204, 204, 205, 206, 206, 249, 252, 260, 261, 278], "q = (1/2, 1/2, 1/2)": [107, 109, 118, 121, 126, 127, 136, 143, 144, 149, 150, 157, 185, 188, 194, 194, 210, 215, 220, 224, 247, 255, 259, 260]}, "dispersion_cm-1": {"(ζ, 0, 0)": {"ζ = 0": [0, 0, 0, 96, 96, 111, 146, 151, 152, 152, 154, 157, 187, 191, 203, 207, 208, 209, 209, 249, 258, 262, 263, 280], "ζ = 1/4*": [28, 41, 56, 103, 110, 111, 132, 136, 139, 146, 164, 173, 180, 186, 203, 206, 212, 213, 213, 244, 255, 259, 263, 273], "ζ = 1/2*": [54, 80, 102, 107, 107, 108, 118, 118, 133, 146, 171, 172, 172, 189, 190, 204, 219, 220, 221, 231, 248, 254, 260, 262], "ζ = 3/4*": [75, 78, 84, 87, 87, 109, 115, 150, 153, 157, 165, 170, 173, 178, 202, 202, 211, 216, 220, 224, 245, 256, 258, 262], "ζ = 1": [66, 67, 74, 77, 86, 104, 137, 150, 151, 161, 164, 172, 181, 183, 202, 202, 206, 208, 217, 224, 246, 257, 261, 262]}, "(0, ζ, 0)": {"ζ = 0": [0, 0, 0, 96, 96, 111, 146, 151, 152, 152, 154, 157, 187, 191, 203, 207, 208, 209, 209, 249, 258, 262, 263, 280], "ζ = 1/4*": [18, 19, 43, 93, 94, 115, 136, 146, 152, 154, 155, 159, 186, 187, 202, 202, 207, 208, 217, 244, 257, 258, 262, 277], "ζ = 1/2*": [38, 39, 86, 88, 88, 112, 121, 141, 153, 153, 157, 168, 184, 187, 193, 200, 206, 206, 227, 234, 246, 257, 261, 271], "ζ = 3/4*": [56, 57, 80, 82, 95, 109, 125, 138, 152, 160, 170, 172, 179, 184, 195, 201, 205, 206, 223, 229, 242, 257, 261, 264], "ζ = 1": [66, 67, 74, 77, 86, 104, 137, 150, 151, 161, 164, 172, 181, 183, 202, 202, 206, 208, 217, 224, 246, 257, 261, 262]}, "(0, 0, ζ)": {"ζ = 0": [0, 0, 0, 96, 96, 111, 146, 151, 152, 152, 154, 157, 187, 191, 203, 207, 208, 209, 209, 249, 258, 262, 263, 280], "ζ = 1/8*": [29, 42, 56, 105, 108, 111, 144, 147, 147, 149, 158, 162, 176, 192, 203, 207, 211, 212, 216, 241, 255, 258, 262, 276], "ζ = 1/4*": [55, 81, 105, 110, 119, 125, 136, 138, 140, 152, 167, 167, 171, 190, 195, 207, 216, 219, 222, 224, 249, 250, 262, 268], "ζ = 3/8*": [77, 104, 105, 105, 116, 127, 129, 151, 158, 169, 170, 172, 176, 176, 198, 207, 208, 214, 220, 223, 248, 250, 261, 262], "ζ = 1/2": [89, 95, 98, 99, 121, 124, 138, 152, 164, 170, 172, 179, 181, 183, 199, 203, 204, 208, 217, 228, 250, 251, 259, 261]}}, "density_of_states": {"bin_width_cm-1": 20, "percent_of_modes": [0, 0, 1, 3, 7, 12, 8, 11, 11, 9, 15, 5, 12, 5]}, "mean_frequency_cm-1": 173, "mean_frequency_by_element_cm-1": {"Sc": 191, "As": 165, "Te": 125}, "debye_temperature_of_the_mean_frequency_K": 332, "widest_gap_cm-1": 0, "zero_point_energy_meV_per_atom": 32.1, "vibrational_free_energy_meV_per_atom": {"50 K": 32, "100 K": 29, "200 K": 12, "298 K": -17, "600 K": -146, "1000 K": -376}, "vibrational_entropy_J_per_K_mol_atoms": {"50 K": 2.4, "100 K": 9.7, "200 K": 22.8, "298 K": 31.9, "600 K": 48.7, "1000 K": 61.4}, "isochoric_heat_capacity_J_per_K_mol_atoms": {"50 K": 6.0, "100 K": 15.3, "200 K": 21.8, "298 K": 23.4, "600 K": 24.6, "1000 K": 24.8}, "isochoric_specific_heat_at_298_K_J_per_g_K": 0.352, "mean_on_site_force_constant_N_per_m": {"Sc": 105, "As": 131, "Te": 134}, "rms_displacement_along_one_axis_at_298_K_Å": {"Sc": 0.086, "As": 0.076, "Te": 0.076}, "rms_displacement_along_one_axis_at_0_K_Å": {"Sc": 0.047, "As": 0.039, "Te": 0.035}, "rms_displacement_by_axis_at_298_K_Å": {"Sc": {"a": 0.086, "b": 0.086, "c": 0.086}, "As": {"a": 0.076, "b": 0.076, "c": 0.075}, "Te": {"a": 0.075, "b": 0.075, "c": 0.078}}}, "ground_state": {"method": "r²SCAN", "program": "dft", "energy_above_hull_meV_per_atom": 36, "magnetic_order": "none"}, "notes_on_the_results": {"notes": ["The zone's boundary is listed only where a wave doubles the cell. The softest mode there has 52% of its kinetic energy on Te, 27% on Sc and 21% on As, and moves the atoms mostly along c. Te moves furthest.", "The spectrum has no gap wider than 6 cm⁻¹.", "The remaining notes are on the crystal's structure and ground state.", "Another structure of this formula, one built by analogy with a form of Sc₄P₃Te, in space group P6_3/mmc, lies 35 meV per atom below the crystal."]}, "run_times": {"this_property": ["r²SCAN single point (8 atoms, 768 k-points): 42 s on 4 vCPUs (Intel Xeon).", "r²SCAN single point, 54 runs: from 30 s (8 atoms, 768 k-points) to 6.0 min (32 atoms, 192 k-points) on 16 vCPUs, summing to 2.0 h.", "phonopy, phonon spectrum and thermal properties from given force constants (8 atoms): 2 s on 4 vCPUs (Intel Xeon).", "phonopy, phonon density of states from given force constants (8 atoms): 2 s on 4 vCPUs (Intel Xeon).", "phonopy, phonon dispersion from given force constants (8 atoms): 1 s on 4 vCPUs (Intel Xeon).", "Together these used 33 vCPU-hours."]}}